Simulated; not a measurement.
{"reaction": "InMe2(SH) → InMe2 + SH", "what": "Loss of SH from dimethyl(sulfanyl)indium as a radical, in the gas", "ligands": {"Me": "methyl", "SH": "sulfanyl"}, "about": "Each species is calculated as one uncharged molecule in vacuum, in its lowest form found, whatever its form in a real solid, liquid or vapour. Molecules are chosen to fill series, and some have never been made.", "series": ["Loss of SH from MMe2(SH) as a radical, in the gas", "Loss of X from InMe2X as a radical, in the gas", "Loss of SH from In(SH)Z2 as a radical, in the gas"], "method": {"program": "Our DFT code, in Gaussian basis sets, with all electrons and scalar relativity (X2C).", "structures": "Shapes, conformers and spins were searched with the learned potential OrbMol-v2. The lowest few of each spin were then relaxed in PBE0-D3(BJ), which also gave the harmonic vibrations. That used x2c-TZVPPall on C and H, and the energies' basis on other atoms.", "energies": "Single points on those structures, each with a search for lower electronic states, in x2c-TZVPPall (quadruple zeta from K on) with added diffuse functions, and with no counterpoise correction. Open shells are unrestricted, and so is a singlet where that lowers it. Each species has the spin that is lowest in ωB97M-V, which is the main method. ωB97M(2) is a double hybrid.", "CCSD(T)": "On restricted Hartree–Fock orbitals, in x2c-TZVPPall, plus MP2's change on going to x2c-QZVPPall with added diffuse functions. Hf to Hg instead have cc-pwCVTZ-PP and cc-pwCVQZ-PP, with core potentials. The valence is correlated, with any shells just under it, and the rest is frozen. It isn't extrapolated to a complete basis.", "ωB97M-V in PySCF": "A repeat in a second code, PySCF, on the same structures, in def2-TZVPPD, which has core potentials beyond Kr and otherwise no relativity.", "thermal_terms": "An ideal gas at 1 bar, of rigid rotors with PBE0-D3(BJ)'s unscaled harmonic vibrations. The entropy of modes under about 100 cm⁻¹ is damped by Grimme's formula. Only one conformer counts, so entropies and free energies of floppy molecules are rough. All the methods share these terms, and the spin–orbit shift.", "charges_and_bond_orders": "Intrinsic charges and spin populations come from our DFT code's own form of intrinsic atomic orbitals, and bond orders are Wiberg–Mayer indices in similar orbitals.", "spin_orbit_coupling": "Its shift is that of self-consistent two-component PBE0, in a triple-zeta basis with spin–orbit core potentials on heavy atoms. A light degenerate radical has its first-order lowering instead, and a free F, Cl or Br atom has its hydride's shift plus that lowering (an atom's from our DFT code's built-in PBE atom)."}, "check_against_measurements": "This reaction counts as unchecked, as the check had too few cases like it. On 36 measured main-group bond enthalpies (nearly all to H, halogens or alkyls, and none of them to Ga or In), ωB97M-V is off by a mean of 10 kJ/mol (3.1%), and passes the marks that were set beforehand.", "check_of_the_search": "Of 139 random reactions that were searched again, with 2.5 times the effort and other random starts, 0 of 263 species and 2 of 32 saddles came out over 4 kJ/mol lower. The largest fall in a barrier was 41 kJ/mol (13%). The reaction enthalpies moved by a mean of 0.1 kJ/mol (0.04%). That leaves out 1 whose repeat hadn't ended.", "products_less_reactants": {"enthalpy_at_298_K_kJ_per_mol": {"ωB97M-V": 336.2, "PBE0-D3(BJ)": 330.2, "r²SCAN-D4": 325.0, "ωB97M(2)": 337.1, "CCSD(T)": 332.1, "ωB97M-V in PySCF": 335.4}, "agreement": "The 6 values agree on its sign. They span 12 kJ/mol, or 4% of ωB97M-V's.", "its_parts_kJ_per_mol": {"ωB97M-V electronic energy": 347.5, "spin–orbit shift": -2.4, "PBE0-D3(BJ) zero-point energy": -12.4, "heating to 298 K": 3.5}, "PBE0-D3(BJ)_entropy_at_298_K_J_per_mol_K": 145, "ωB97M-V_Gibbs_energy_at_1_bar_kJ_per_mol": {"298 K": 293, "500 K": 263, "700 K": 233}, "D3(BJ)_dispersion's_part_of_PBE0's_value_kJ_per_mol": 5.7}, "the_broken_bond_in_PBE0-D3(BJ)": {"ligand": "SH", "distances_Å": {"In–S": 2.414}, "bond_order": 1.0, "relaxed_force_constant_N_per_m": 163, "ligand's_intrinsic_charge_e": -0.31, "ligand's_Bader_charge_e": -0.52, "electronic_energy_to_part_the_unrelaxed_fragments_kJ_per_mol": 347, "their_relaxation_afterwards_kJ_per_mol": {"the rest": -7, "the ligand": 0}}, "ceilings_on_the_rate": {"method": "A rough ceiling, as no path was searched: the equilibrium constant, times the rate at which the two products would rejoin if every collision of hard spheres 5 Å across did so, and at most kT/h. A barrier to rejoining, a change of spin or the need to line up makes the real rate lower, perhaps by powers of ten. It's the forward rate alone, in the high-pressure limit, so a small molecule at a reactor's pressure can be far slower, and a surface far faster. The rates aren't checked against measurements, and an error of 10 kJ/mol changes one 8-fold at 300 °C. The methods share their entropies, whose error can be tenfold too, and isn't in the spread.", "200 °C": {"log10_of_the_rate_per_s": {"ωB97M-V": -19.6, "PBE0-D3(BJ)": -18.9, "r²SCAN-D4": -18.4, "ωB97M(2)": -19.7, "CCSD(T)": -19.1}, "spread_across_methods_in_powers_of_ten": 1.3, "in_ωB97M-V": {"set_by": "the products' parting", "ΔH_kJ_per_mol": 336, "log10_of_the_prefactor_of_exp(−ΔH/RT)_per_s": 17.5}}, "300 °C": {"log10_of_the_rate_per_s": {"ωB97M-V": -13.1, "PBE0-D3(BJ)": -12.6, "r²SCAN-D4": -12.1, "ωB97M(2)": -13.2, "CCSD(T)": -12.8}, "spread_across_methods_in_powers_of_ten": 1.1, "in_ωB97M-V": {"set_by": "the products' parting", "ΔH_kJ_per_mol": 335, "log10_of_the_prefactor_of_exp(−ΔH/RT)_per_s": 17.4}}, "400 °C": {"log10_of_the_rate_per_s": {"ωB97M-V": -8.6, "PBE0-D3(BJ)": -8.1, "r²SCAN-D4": -7.7, "ωB97M(2)": -8.7, "CCSD(T)": -8.3}, "spread_across_methods_in_powers_of_ten": 0.9, "in_ωB97M-V": {"set_by": "the products' parting", "ΔH_kJ_per_mol": 335, "log10_of_the_prefactor_of_exp(−ΔH/RT)_per_s": 17.4}}}, "species": [{"species": "InMe2(SH)", "name": "dimethyl(sulfanyl)indium", "formula": "C2H7InS", "spin": "singlet", "starts_relaxed": {"by the learned potential": 24, "by DFT, until clearly higher": 1}, "in_PBE0-D3(BJ)": {"bonds_to_the_centre": [{"ligand": "Me", "count": 2, "distances_Å": {"In–C": 2.147}, "bond_order": 0.86, "relaxed_force_constant_N_per_m": 194, "ligand's_intrinsic_charge_e": -0.3}, {"ligand": "SH", "count": 1, "distances_Å": {"In–S": 2.414}, "bond_order": 1.0, "relaxed_force_constant_N_per_m": 163, "ligand's_intrinsic_charge_e": -0.31}], "angles_degrees": {"C–In–C": [133], "C–In–S": [113, 115]}, "centre's_charge_e": {"intrinsic": 0.91, "Bader": 1.24}, "dipole_moment_D": 2.54, "highest_filled_level_eV": -7.05, "orbital_gap_eV": 6.05, "zero_point_energy_kJ_per_mol": 209.8, "entropy_at_298_K_J_per_mol_K": 390, "strongest_harmonic_infrared_bands_[cm⁻¹,km/mol]": [[332, 38], [529, 37], [718, 43], [745, 79], [3060, 20]], "atoms_Å": "In 0.000 0.000 0.000; C 0.378 -0.657 -2.009; H -0.342 -1.409 -2.326; H 1.382 -1.080 -2.065; H 0.330 0.197 -2.685; C -1.335 -0.700 1.527; H -1.970 0.122 1.859; H -1.961 -1.516 1.168; H -0.752 -1.046 2.381; S 1.325 1.886 0.716; H 1.977 2.001 -0.452"}}, {"species": "InMe2", "name": "dimethylindium", "formula": "C2H6In", "spin": "doublet", "⟨S²⟩_in_ωB97M-V": 0.754, "starts_relaxed": {"by the learned potential": 16, "by DFT, until clearly higher": 1}, "in_PBE0-D3(BJ)": {"bonds_to_the_centre": [{"ligand": "Me", "count": 2, "distances_Å": {"In–C": 2.196}, "bond_order": 0.87, "relaxed_force_constant_N_per_m": 154, "ligand's_intrinsic_charge_e": -0.31}], "angles_degrees": {"C–In–C": [118]}, "centre's_charge_e": {"intrinsic": 0.63, "Bader": 0.77}, "centre's_intrinsic_spin_population": 0.71, "dipole_moment_D": 0.25, "highest_filled_level_eV": -4.88, "orbital_gap_eV": 2.68, "zero_point_energy_kJ_per_mol": 181.3, "entropy_at_298_K_J_per_mol_K": 340, "strongest_harmonic_infrared_bands_[cm⁻¹,km/mol]": [[467, 48], [718, 47], [3043, 39], [3134, 24], [3164, 14]], "atoms_Å": "In 0.000 0.000 0.000; C 1.225 0.946 -1.559; H 1.843 1.720 -1.097; H 1.878 0.186 -1.992; H 0.613 1.384 -2.345; C 0.968 -0.555 1.892; H 0.259 -0.539 2.718; H 1.372 -1.564 1.794; H 1.788 0.138 2.093"}}, {"species": "SH", "name": "sulfanyl radical", "formula": "HS", "smiles": "[SH]", "spin": "doublet", "⟨S²⟩_in_ωB97M-V": 0.753}], "run_times": ["search over shapes, conformers and spins, with the learned potential OrbMol-v2, 3 runs (2 to 11 atoms): 11 to 48 s each on 4 vCPUs (AMD EPYC).", "PBE0-D3(BJ) relaxations and vibrations, in our DFT code, 3 runs (2 to 11 atoms): 5 to 169 s each on 4 vCPUs (AMD EPYC).", "single points in four functionals, with PBE0's charges and bond orders, in our DFT code, 3 runs (2 to 11 atoms): 8 to 99 s each on 4 vCPUs (AMD EPYC).", "PBE0 single points without and with spin–orbit coupling, in our DFT code, 3 runs (2 to 11 atoms): 4 to 22 s each on 4 vCPUs (AMD EPYC).", "CCSD(T) in a triple-zeta basis, and MP2 in a quadruple-zeta one, in our DFT code (11 atoms): 37 s on 16 vCPUs (AMD EPYC).", "CCSD(T) in a triple-zeta basis, and MP2 in a quadruple-zeta one, in our DFT code (9 atoms): 49 s on 8 vCPUs (AMD EPYC).", "CCSD(T) in a triple-zeta basis, and MP2 in a quadruple-zeta one, in our DFT code (2 atoms): 4 s on 4 vCPUs (AMD EPYC).", "PBE0-D3(BJ) single points of the two unrelaxed fragments, in our DFT code (9 atoms): 14 s on 4 vCPUs (Intel Xeon)."]}